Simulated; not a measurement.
{"formula": "La2SnSb4", "space_group": "P-4m2", "property": "Mössbauer parameters", "of": {"nucleus": "119Sn"}, "method": {"name": "r²SCAN+rVV10", "program": "dft", "known_error": "In our tests its isomer shifts missed 27 measured ones by 0.12 mm/s on average, and its splittings were typically a quarter off, and too large for tin(II)."}, "notes": ["The parameters are for atoms at rest. Velocities are for the γ ray of 23.87 keV. The splitting has the sign of eQVzz, for the excited level's tabulated quadrupole moment Q of −132 mb (Stone, IAEA, INDC(NDS)-0833, 2021).", "The isomer shift is against CaSnO₃ or SnO₂, from the density at the nucleus by a straight line that is fitted to the measured shifts of 27 sites. How well it ranks similar crystals hasn't been tested.", "Spin–orbit coupling is left out, which can move the gradients at and beside Sn and Sb. In our tests it moved some heavy elements' by next to nothing, and Bi's in Bi₂Se₃ by over half."], "structure": {"cell": {"a": 4.386, "c": 11.517}, "sites": [["La", "2g", 0, 0.5, 0.2805], ["Sn", "1a", 0, 0, 0], ["Sb", "1c", 0.5, 0.5, 0.5], ["Sb", "1d", 0, 0, 0.5], ["Sb", "2g", 0, 0.5, 0.8202]], "relaxed_in": "r²SCAN+rVV10", "starting_structure": "a calculated one from the Alexandria database"}, "values": {"sites": {"Sn": {"isomer_shift_mm_per_s": 2.8, "quadrupole_splitting_mm_per_s": 0.05, "Vzz_1e21_V_per_m2": -0.59, "asymmetry": 0, "Vzz_axis": "along c"}}}, "ground_state": {"method": "r²SCAN+rVV10", "program": "dft", "energy_above_hull_meV_per_atom": 65, "magnetic_order": "none"}, "notes_on_the_results": {"notes": ["By Löwdin's projections, Sn's valence shell holds 1.68 s and 2.29 p electrons, of which the p orbital along the axis of Vzz holds 0.76 electrons, and the two across it 0.77 each on average. These counts move charge from anions to cations, so they compare only between sites with like neighbours, and to about 0.03 electron. In our tests an imbalance of under 0.2 electron followed the gradient poorly. In a few test crystals an s electron was worth about +3.6 mm/s of shift, and a p electron −0.4."]}, "run_times": {"this_property": ["r²SCAN+rVV10 single point with electric field gradients (7 atoms, 1,690 k-points): 17 s on 16 vCPUs (AMD EPYC).", "r²SCAN+rVV10 single point with electric field gradients (7 atoms, 800 k-points): 23 s on 4 vCPUs (AMD EPYC).", "r²SCAN+rVV10 single point (7 atoms, 384 k-points): 33 s on 4 vCPUs (AMD EPYC).", "Together these used 8.3 vCPU-minutes."]}}